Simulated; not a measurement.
{"formula": "C12H8Cl2FeO4S8", "space_group": "P-1", "property": "electric field gradients and quadrupole couplings", "method": {"name": "r²SCAN+rVV10", "program": "dft", "known_error": "In our tests on 74 crystals, none a known magnet or with a U, 83 quadrupole couplings lay typically 10% from the measured ones, but small ones can be far off, and in four salts with nearly degenerate d orbitals Fe's Mössbauer splittings were mostly 1.6 to 3 times too large."}, "notes": ["The gradients are for atoms at rest. Vzz is the tensor's principal value of largest size. A coupling is the size of eQVzz/h, for the isotope's tabulated quadrupole moment Q (Stone, IAEA, INDC(NDS)-0833, 2021). A site's number counts its element's sites in the structure's order.", "The gradients are those of the magnetic state, whose order, uneven filling of the orbitals or slight distortion can give a site a gradient or an asymmetry that the structure's symmetry forbids. Where it makes a site's atoms differ, the largest is given. An NQR line leaves out the hyperfine field of that order, which would split it.", "Our tests had no ²H. Where water or a CH₃, NH₃ or NH₄ group turns, a measured coupling is an average, and can be far smaller.", "The remaining notes are on the crystal's structure and ground state.", "Without a U, the gap in r²SCAN+rVV10 of a compound with moments on an open d shell can be several times too narrow.", "r²SCAN+rVV10 can choose the wrong magnetic order, or give one to a crystal that really has none."], "caution": "Some of these results are doubtful; see the notes after them.", "structure": {"cell": {"a": 8.871, "b": 11.316, "c": 11.31, "alpha": 111.87, "beta": 103.59, "gamma": 100.62}, "sites": [["Fe", "2i", 0.1761, 0.376, 0.3509], ["H", "2i", 0.0376, 0.6144, 0.1276], ["H", "2i", 0.1248, 0.6839, 0.306], ["H", "2i", 0.1327, 0.4923, 0.771], ["H", "2i", 0.1541, 0.3363, 0.6727], ["H", "2i", 0.1666, 0.0877, 0.4871], ["H", "2i", 0.2261, 0.1641, 0.6661], ["H", "2i", 0.426, 0.2624, 0.5784], ["H", "2i", 0.4619, 0.1064, 0.5068], ["C", "2i", 0.0221, 0.6722, 0.223], ["C", "2i", 0.0456, 0.568, 0.5068], ["C", "2i", 0.1347, 0.3943, 0.7661], ["C", "2i", 0.1421, 0.181, 0.8718], ["C", "2i", 0.2563, 0.1032, 0.5803], ["C", "2i", 0.2779, 0.2903, 0.9328], ["C", "2i", 0.3466, 0.129, 0.0319], ["C", "2i", 0.3967, 0.9695, 0.7079], ["C", "2i", 0.4213, 0.0709, 0.1071], ["C", "2i", 0.4245, 0.1695, 0.5871], ["C", "2i", 0.4687, 0.9206, 0.225], ["C", "2i", 0.4873, 0.4912, 0.5615], ["O", "2i", 0.0072, 0.6667, 0.5749], ["O", "2i", 0.1494, 0.569, 0.449], ["O", "2i", 0.3447, 0.4408, 0.5517], ["O", "2i", 0.3867, 0.4719, 0.3387], ["S", "2i", 0.0414, 0.8416, 0.244], ["S", "2i", 0.1514, 0.052, 0.9186], ["S", "2i", 0.2273, 0.9381, 0.5732], ["S", "2i", 0.3088, 0.4358, 0.911], ["S", "2i", 0.3221, 0.9168, 0.0905], ["S", "2i", 0.3913, 0.8475, 0.7672], ["S", "2i", 0.4241, 0.7778, 0.2502], ["S", "2i", 0.439, 0.2855, 0.0508], ["Cl", "2i", 0.0251, 0.3427, 0.1442], ["Cl", "2i", 0.2093, 0.1716, 0.3011]], "relaxed_in": "r²SCAN+rVV10", "starting_structure": "a measured one from the Crystallography Open Database"}, "values": {"sites": {"Fe": {"Vzz_1e21_V_per_m2": 0.7, "asymmetry": 0.84}, "H1": {"Vzz_1e21_V_per_m2": 2.73, "asymmetry": 0.04, "isotope": "2H", "quadrupole_coupling_size_MHz": 0.188, "highest_NQR_line_MHz": 0.143}, "H2": {"Vzz_1e21_V_per_m2": 2.67, "asymmetry": 0.03, "isotope": "2H", "quadrupole_coupling_size_MHz": 0.185, "highest_NQR_line_MHz": 0.14}, "H3": {"Vzz_1e21_V_per_m2": 2.64, "asymmetry": 0.05, "isotope": "2H", "quadrupole_coupling_size_MHz": 0.182, "highest_NQR_line_MHz": 0.139}, "H4": {"Vzz_1e21_V_per_m2": 2.73, "asymmetry": 0.03, "isotope": "2H", "quadrupole_coupling_size_MHz": 0.189, "highest_NQR_line_MHz": 0.143}, "H5": {"Vzz_1e21_V_per_m2": 2.64, "asymmetry": 0.03, "isotope": "2H", "quadrupole_coupling_size_MHz": 0.183, "highest_NQR_line_MHz": 0.139}, "H6": {"Vzz_1e21_V_per_m2": 2.79, "asymmetry": 0.04, "isotope": "2H", "quadrupole_coupling_size_MHz": 0.193, "highest_NQR_line_MHz": 0.147}, "H7": {"Vzz_1e21_V_per_m2": 2.69, "asymmetry": 0.03, "isotope": "2H", "quadrupole_coupling_size_MHz": 0.186, "highest_NQR_line_MHz": 0.141}, "H8": {"Vzz_1e21_V_per_m2": 2.75, "asymmetry": 0.03, "isotope": "2H", "quadrupole_coupling_size_MHz": 0.19, "highest_NQR_line_MHz": 0.144}, "C1": {"Vzz_1e21_V_per_m2": 2.86, "asymmetry": 0.5}, "C2": {"Vzz_1e21_V_per_m2": 3.63, "asymmetry": 0.3}, "C3": {"Vzz_1e21_V_per_m2": 2.8, "asymmetry": 0.45}, "C4": {"Vzz_1e21_V_per_m2": 1.35, "asymmetry": 0.33}, "C5": {"Vzz_1e21_V_per_m2": 2.76, "asymmetry": 0.53}, "C6": {"Vzz_1e21_V_per_m2": 1.4, "asymmetry": 0.24}, "C7": {"Vzz_1e21_V_per_m2": 1.7, "asymmetry": 0.27}, "C8": {"Vzz_1e21_V_per_m2": 1.52, "asymmetry": 0.25}, "C9": {"Vzz_1e21_V_per_m2": 1.79, "asymmetry": 0.05}, "C10": {"Vzz_1e21_V_per_m2": 2.81, "asymmetry": 0.46}, "C11": {"Vzz_1e21_V_per_m2": 1.29, "asymmetry": 0.27}, "C12": {"Vzz_1e21_V_per_m2": 3.63, "asymmetry": 0.3}, "O1": {"Vzz_1e21_V_per_m2": -10.1, "asymmetry": 0.74, "isotope": "17O", "quadrupole_coupling_size_MHz": 6.28, "highest_NQR_line_MHz": 1.73}, "O2": {"Vzz_1e21_V_per_m2": -10.5, "asymmetry": 0.63, "isotope": "17O", "quadrupole_coupling_size_MHz": 6.47, "highest_NQR_line_MHz": 1.82}, "O3": {"Vzz_1e21_V_per_m2": -10.6, "asymmetry": 0.61, "isotope": "17O", "quadrupole_coupling_size_MHz": 6.54, "highest_NQR_line_MHz": 1.85}, "O4": {"Vzz_1e21_V_per_m2": -10.2, "asymmetry": 0.76, "isotope": "17O", "quadrupole_coupling_size_MHz": 6.3, "highest_NQR_line_MHz": 1.73}, "S1": {"Vzz_1e21_V_per_m2": -23.4, "asymmetry": 0.82, "isotope": "33S", "quadrupole_coupling_size_MHz": 39.3, "highest_NQR_line_MHz": 21.8}, "S2": {"Vzz_1e21_V_per_m2": 18.8, "asymmetry": 0.83, "isotope": "33S", "quadrupole_coupling_size_MHz": 31.6, "highest_NQR_line_MHz": 17.5}, "S3": {"Vzz_1e21_V_per_m2": -23.4, "asymmetry": 0.82, "isotope": "33S", "quadrupole_coupling_size_MHz": 39.3, "highest_NQR_line_MHz": 21.7}, "S4": {"Vzz_1e21_V_per_m2": -23.5, "asymmetry": 0.83, "isotope": "33S", "quadrupole_coupling_size_MHz": 39.5, "highest_NQR_line_MHz": 21.9}, "S5": {"Vzz_1e21_V_per_m2": 19.0, "asymmetry": 0.87, "isotope": "33S", "quadrupole_coupling_size_MHz": 31.8, "highest_NQR_line_MHz": 17.8}, "S6": {"Vzz_1e21_V_per_m2": 19.4, "asymmetry": 0.91, "isotope": "33S", "quadrupole_coupling_size_MHz": 32.5, "highest_NQR_line_MHz": 18.4}, "S7": {"Vzz_1e21_V_per_m2": -23.5, "asymmetry": 0.82, "isotope": "33S", "quadrupole_coupling_size_MHz": 39.4, "highest_NQR_line_MHz": 21.8}, "S8": {"Vzz_1e21_V_per_m2": 18.8, "asymmetry": 0.84, "isotope": "33S", "quadrupole_coupling_size_MHz": 31.6, "highest_NQR_line_MHz": 17.6}, "Cl1": {"Vzz_1e21_V_per_m2": 8.49, "asymmetry": 0.18, "Vzz_axis": "towards a neighbouring Fe", "isotope": "35Cl", "quadrupole_coupling_size_MHz": 16.8, "highest_NQR_line_MHz": 8.43}, "Cl2": {"Vzz_1e21_V_per_m2": 8.81, "asymmetry": 0.28, "Vzz_axis": "towards a neighbouring Fe", "isotope": "35Cl", "quadrupole_coupling_size_MHz": 17.4, "highest_NQR_line_MHz": 8.81}}}, "ground_state": {"method": "r²SCAN+rVV10", "program": "dft", "energy_above_hull_meV_per_atom": 231, "magnetic_order": "antiferromagnetic"}, "notes_on_the_results": {"notes": ["By Löwdin's projections, Cl1's p orbital along the axis of Vzz holds 1.78 electrons, and the two across it 1.91 each on average; Cl2's p orbital along the axis of Vzz holds 1.77 electrons, and the two across it 1.91 each on average. These counts move charge from anions to cations, so they compare only between sites with like neighbours, and to about 0.03 electron. In our tests an imbalance of under 0.2 electron followed the gradient poorly.", "Where the asymmetry is near 1, Vzz's sign and axis say little."]}, "run_times": {"this_property": ["r²SCAN+rVV10 single point with electric field gradients (70 atoms, 48 k-points, spin-polarised): 6.8 min on 16 vCPUs (AMD EPYC).", "r²SCAN+rVV10 single point (70 atoms, 48 k-points, spin-polarised): 8.4 min on 16 vCPUs (AMD EPYC).", "Together these used 4.1 vCPU-hours."]}}